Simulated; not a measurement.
{"formula": "Mg3Ti2TaN6", "space_group": "C2/m", "property": "plasma frequency and Fermi velocity", "method": {"name": "r²SCAN", "program": "The DFT code and BoltzTraP2 26.3.1", "known_error": "In our tests on 28 metals, its plasma frequencies missed the measured ones by 13% in the median and were mostly too high, most of all in the magnets Fe and FeSn, at 1.7 and 2.6 times the measured."}, "notes": ["BoltzTraP2 interpolated the bands from 457 irreducible k-points. The sums over the Fermi surface are at 300 K, without spin–orbit coupling. The plasma frequency is Drude's, unscreened. All electrons are taken to have one mean free path λ, which isn't calculated. Correlations that make electrons heavier are left out."], "values": {"plasma_frequency_eV": 3.39, "rms_fermi_velocity_1e5_m_per_s": 4.56, "resistivity_times_mean_free_path_1e-16_ohm_m2": 20.5, "lowest_plasma_frequency_eV": 2.58, "highest_plasma_frequency_eV": 3.96, "resistivity_times_mean_free_path_along_best_axis_1e-16_ohm_m2": 16.0, "resistivity_times_mean_free_path_along_worst_axis_1e-16_ohm_m2": 31.6}, "structure": {"cell": {"a": 13.326, "b": 3.031, "c": 6.13, "beta": 104.22}, "sites": [["Mg", "2a", 0, 0, 0], ["Mg", "4i", 0.3307, 0, 0.6678], ["Ti", "4i", 0.3297, 0, 0.1609], ["Ta", "2c", 0, 0, 0.5], ["N", "4i", 0.1627, 0, 0.5917], ["N", "4i", 0.1711, 0, 0.0734], ["N", "4i", 0.4977, 0, 0.2578]], "relaxed_in": "r²SCAN", "starting_structure": "a calculated one from the Alexandria database"}, "ground_state": {"method": "r²SCAN", "program": "dft", "energy_above_hull_meV_per_atom": 19, "magnetic_order": "none"}, "notes_on_the_results": {"notes": ["The plasma frequency is 3.96 eV along b, 3.49 at 31° from [101] and 2.58 at 10° from [10−1], with a root mean square of 3.39. On their own k-mesh, these sums have 0.21 states per eV and atom at the Fermi level.", "The resistivity times λ is 16.0 × 10⁻¹⁶ Ω m² along b, 19.1 at 30° from the normal to the ab plane and 31.6 at 8° from [10−1], with a harmonic mean of 20.5.", "The remaining notes are on the crystal's structure and ground state.", "The ground state's Fermi level lies about 1.0 eV above a gap of about 0.7 eV, with 1 electron between them for every 12 atoms."]}, "run_times": {"this_property": ["r²SCAN single point with band energies, 3 runs (12 atoms, 450 k-points): from 9 s (bands at 457 k-points) to 10 s (bands at 168 k-points) on 16 vCPUs (AMD EPYC), summing to 28 s.", "BoltzTraP2, band interpolation and Boltzmann transport, 2 runs (12 atoms, 3 bands): 4 s (168 irreducible k-points) and 6 s (457 irreducible k-points) on 4 vCPUs (AMD EPYC).", "Together these used 8.1 vCPU-minutes."]}}